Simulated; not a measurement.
{"formula": "Al4CO4", "space_group": "Cmc2_1", "property": "point defect", "of": {"defect": "interstitial H"}, "method": {"name": "HSE06 supercell at one k-point, with the atoms held where r²SCAN left them after a search in PBEsol, and corrected for its size", "program": "VASP 6.6.1, with our DFT code for the band gap and the permittivities, and pydefect 0.10.1 for the correction", "known_error": "Hydrogen's levels were 0.09 eV from measured ones on average in eight semiconductors, though in wide gaps it came out deep where a shallow state is also seen."}, "notes": ["Charges from +1 to −1 were calculated, in a supercell of 72 atoms whose images lie 10.3 Å apart. There, at one mean-value k-point, away from Γ, VASP relaxed twelve defect structures with PBEsol, and then, with r²SCAN, the best at each charge that the defect held. A relaxation stops, often at its first step in the second functional, once it is predicted to gain under 4 meV more in the first or 8 meV in the second, and that gain is counted. One that runs out of steps may have up to 50 meV left. The size correction (after Kumagai and Oba) uses a static permittivity of 5.7 to 6.3 by axis.", "Only its likeliest places were calculated, so a lower one may have been missed. Only the nearest neighbours are listed, so longer bonds may be left out.", "The remaining notes are on the crystal's structure and ground state.", "The gap in r²SCAN is typically 20 to 30% too narrow, by our tests."], "caution": "Some of these results are doubtful; see the notes after them.", "structure": {"cell": {"a": 5.738, "b": 8.539, "c": 9.095}, "sites": [["Al", "4a", 0, 0.0619, 0], ["Al", "4a", 0, 0.3986, 0.0804], ["Al", "8b", 0.2288, 0.3359, 0.7904], ["C", "4a", 0, 0.1952, 0.1747], ["O", "4a", 0, 0.1952, 0.8448], ["O", "4a", 0, 0.4418, 0.7008], ["O", "8b", 0.2449, 0.0652, 0.4661]], "relaxed_in": "r²SCAN", "starting_structure": "a measured one from the Crystallography Open Database"}, "values": {"host_band_gap_eV": 5.18, "stable_charges": [1, -1], "transition_levels": [{"charges": "+1/-1", "above_valence_band_eV": 3.6, "below_conduction_band_eV": 1.59}]}, "ground_state": {"method": "r²SCAN", "program": "our DFT code", "energy_above_hull_meV_per_atom": 0, "magnetic_order": "none"}, "notes_on_the_results": {"notes": ["VASP then ran HSE06 on three of the defect's structures and on the perfect cell, with the atoms held. Those are the states that were stable in r²SCAN or might become so, and the hybrid hasn't tested any other charge. The valence-band top is the perfect cell's highest level, moved by r²SCAN's step from its k-point to the true top, and the gap of 5.2 eV is HSE06's by our DFT code.", "As the Fermi level rises through the gap, the defect's charge goes from +1 to −1. (+1/−1) lies 3.60 eV above the valence-band top and 1.59 eV below the conduction-band bottom. It takes more than one electron at once (negative U), and there the charge 0 lies 0.76 eV higher.", "Counting from the valence-band top, the study from r²SCAN's energies, in the same gap, has (+1/−1) at 3.58 eV.", "At a charge of +1, it has 1 C at 1.12 Å. At a charge of −1, it has 1 Al at 1.72 Å.", "HSE06 often makes so wide a gap too narrow, by a few tenths of an eV or, in the widest, by over 2 eV, so levels may lie further from one edge or both than is given, and one just inside the true gap may be missed."]}, "run_times": {"this_property": ["Our DFT code, r²SCAN single point (18 atoms, 48 k-points): 21 s on 4 vCPUs (Intel Xeon).", "Our DFT code, HSE06 single point with band energies (18 atoms, 32 k-points, bands at 2 k-points): 55 s on 16 vCPUs (Intel Xeon).", "Our DFT code, r²SCAN single point with band energies (18 atoms, 108 k-points, bands at 4 k-points): 9 s on 4 vCPUs (AMD EPYC).", "Our DFT code, r²SCAN DFPT Γ-point phonons, permittivity and Born charges with their ground state (18 atoms, 48 k-points, further k-points of its own for the field's response): 18 s on 16 vCPUs (AMD EPYC).", "pydefect, finite-size charge corrections, 14 runs: 2 to 3 s each on 4 vCPUs (AMD EPYC), summing to 39 s.", "Its runs, timed or not, include those on the perfect crystal, and the semilocal search for the defect's structures."]}}